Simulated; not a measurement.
{"formula": "Li8N2Se", "space_group": "I4_1md", "property": "point defect", "of": {"defect": "Se on N's site"}, "method": {"name": "HSE06 supercell at one k-point, with the atoms held where r²SCAN left them after a search in PBEsol, and corrected for its size", "program": "VASP 6.6.1, with our DFT code for the band gap and the permittivities, and pydefect 0.10.1 for the correction"}, "notes": ["Charges from +1 to −1 were calculated, in a supercell of 88 atoms whose images lie 9.9 Å apart. There, at one mean-value k-point, away from Γ, VASP relaxed ten defect structures with PBEsol, and then, with r²SCAN, the best at each charge that the defect held. A relaxation stops, often at its first step in the second functional, once it is predicted to gain under 4 meV more in the first or 8 meV in the second, and that gain is counted. One that runs out of steps may have up to 50 meV left. The size correction (after Kumagai and Oba) uses a static permittivity of 18.5 to 18.6 by axis.", "Only the nearest neighbours are listed, so longer bonds may be left out.", "The remaining notes are on the crystal's structure and ground state.", "The gap in r²SCAN is typically 20 to 30% too narrow, by our tests."], "caution": "Some of these results are doubtful; see the notes after them.", "structure": {"cell": {"a": 7.02, "c": 9.897}, "sites": [["Li", "4a", 0, 0, 0], ["Li", "4a", 0, 0, 0.4229], ["Li", "8b", 0, 0.1533, 0.1935], ["Li", "16c", 0.1881, 0.2353, 0.5584], ["N", "8b", 0, 0.2685, 0.3841], ["Se", "4a", 0, 0, 0.7349]], "relaxed_in": "r²SCAN", "starting_structure": "a calculated one from the Materials Project"}, "values": {"host_band_gap_eV": 3.0, "stable_charges": [1, 0], "transition_levels": [{"charges": "+1/0", "above_valence_band_eV": 2.99, "below_conduction_band_eV": 0.01, "kind": "shallow donor"}]}, "ground_state": {"method": "r²SCAN", "program": "our DFT code", "energy_above_hull_meV_per_atom": 0, "magnetic_order": "none"}, "notes_on_the_results": {"notes": ["VASP then ran HSE06 on two of the defect's structures and on the perfect cell, with the atoms held. Those are the states that were stable in r²SCAN or might become so, and the hybrid hasn't tested any other charge. The valence-band top is the perfect cell's highest level, moved by r²SCAN's step from its k-point to the true top, and the gap of 3.0 eV is HSE06's by our DFT code.", "As the Fermi level rises through the gap, the defect's charge goes from +1 to 0. (+1/0) is shallow: no deeper state of its electron was found, and a hydrogen-like model with a calculated band mass of 0.36 free-electron masses binds it by roughly 0.014 eV. No negative state was found to be stable in the gap.", "Counting from the valence-band top, the study from r²SCAN's energies, in the same gap, has (+1/0) shallow, about 0.014 eV from the conduction-band bottom by a hydrogen-like model.", "At a charge of +1, it has 10 Li at 2.27 to 2.67 Å, where N had 9 Li at 1.92 to 2.18 Å, and 4 Li atoms have moved 0.6 to 0.8 Å off their sites.", "In HSE06 some of the charge is in a band at a charge of 0, so that state is left out.", "At a charge of −1 the extra electrons spread widely from each of the search's usual starting structures that settled in PBEsol, whose conduction band lies too low. So four distorted starting structures were relaxed again at a k-point where that band lies 0.27 eV higher. None gave a settled structure with those electrons localised in the gap. A DX centre isn't ruled out.", "These further numbers aren't settled. A state at a charge of 0 isn't counted, since some of the charge is in a band. If it is counted, then by HSE06's own states, at +1 and 0, (+1/0) lies 0.32 eV inside the conduction band. The energy of so spread an electron depends on the cell. At its one k-point, the perfect crystal's lowest empty level lies 0.59 eV above the conduction-band bottom, and the electron gains up to 0.13 eV by exchange with itself.", "A shallow level's depth isn't the hybrid's own, since the model takes its mass and permittivity from the study in r²SCAN. HSE06 often makes so wide a gap too narrow, by a few tenths of an eV or, in the widest, by over 2 eV, so levels may lie further from one edge or both than is given, and one just inside the true gap may be missed."], "on_the_method": {"known_error": "This sort of defect wasn't checked systematically, but donors' levels deeper than 0.1 eV were 0.3 eV from measured ones on average, and anion vacancies' 0.5 eV."}}, "run_times": {"this_property": ["Our DFT code, r²SCAN single point (22 atoms, 75 k-points): 10 s on 4 vCPUs (Intel Xeon).", "Our DFT code, HSE06 single point with band energies (22 atoms, 75 k-points, bands at 4 k-points): 1.8 min on 16 vCPUs (Intel Xeon).", "Our DFT code, r²SCAN single point with band energies (22 atoms, 75 k-points, bands at 4 k-points): 12 s on 4 vCPUs (Intel Xeon).", "Our DFT code, r²SCAN DFPT Γ-point phonons, permittivity and Born charges with their ground state (22 atoms, 75 k-points, further k-points of its own for the field's response): 41 s on 16 vCPUs (AMD EPYC).", "pydefect, finite-size charge corrections, 10 runs: 2 to 4 s each on 4 vCPUs, summing to 31 s.", "Its runs, timed or not, include those on the perfect crystal, and the semilocal search for the defect's structures."]}}